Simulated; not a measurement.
{"formula": "HfNF", "space_group": "P2_1/c", "property": "band gap", "method": {"name": "HSE06, without phonons or spin–orbit coupling, but for the values that name the coupling", "program": "dft", "known_error": "In our tests on 150 semiconductors to which it gave 1 to 4 eV, HSE06 missed the measured gap by 0.3 eV on average, and was up to about 1 eV too narrow in ionic ones."}, "notes": ["HSE06's band edges were sought on its k-mesh, at points where the ground state's bands lie at or near their edges, and where its own levels pointed to a narrower gap. So a place that symmetry doesn't fix is usually taken from those bands, and is only rough.", "The change that spin–orbit coupling makes to the gap is from HSE06 made self-consistent with it.", "Coordinates of k are in the reciprocal axes of the conventional cell."], "structure": {"cell": {"a": 5.315, "b": 5.29, "c": 5.367, "beta": 99.92}, "sites": [["Hf", "4e", 0.1781, 0.0198, 0.2843], ["N", "4e", 0.0378, 0.747, 0.5086], ["F", "4e", 0.4518, 0.1658, 0.6632]], "relaxed_in": "r²SCAN", "starting_structure": "a calculated one, made by putting other elements into a structure from the Materials Project or the Crystallography Open Database and relaxing it with the learned potential PET-OMat"}, "values": {"band_gap_eV": 3.67, "gap_type": "indirect", "valence_top_at": "near k = (0, 0.43, 0)", "conduction_bottom_at": "Γ", "least_direct_gap_eV": 4.15, "least_direct_gap_at": "Γ", "band_gap_with_spin_orbit_eV": 3.68, "least_direct_gap_with_spin_orbit_eV": 4.13}, "ground_state": {"method": "r²SCAN", "program": "dft", "energy_above_hull_meV_per_atom": 0, "band_gap_eV": 2.92, "band_gap_with_spin_orbit_eV": 2.92, "magnetic_order": "none"}, "run_times": {"this_property": ["HSE06 single point with band energies, 2 runs (12 atoms): 10 s (24 k-points, bands at 1 k-point) and 34 s (72 k-points, bands at 9 k-points) on 16 vCPUs (AMD EPYC).", "HSE06+SOC single point with band energies (12 atoms, 24 k-points, bands at 1 k-point): 77 s on 16 vCPUs (AMD EPYC).", "Together these used 32 vCPU-minutes."]}}